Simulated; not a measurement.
{"guest": "H", "face": "ε-TaN(10-11)", "about": "H on the face and between the atoms under it. That bears on whether it gathers at the face of a growing film of TaN, or is buried in it. The face was cut from the crystal with a = 5.21, c = 2.91 Å, with N outermost.", "coverage": "1 H atom in the cell, or 1.2 on each nm²", "method": "Plane-wave PAW DFT in VASP 6.6.1, with its usual datasets at 450 eV. rev-vdW-DF2 made the structures, from the proposals of the learned potential PET-MAD. RPBE, BEEF-vdW and r²SCAN+rVV10 are single points on those, with all lengths scaled to each one's own lattice. The face is an ideal one, in a small cell with no other defect, and energies are electronic unless they say otherwise. The slab is Ta45N45, 11.6 Å thick with its lowest 33 atoms held, in a cell of 0.84 nm² by 25.2 Å. Its k-mesh is 2×2 shifted for structures and 4×4 shifted for energies, which are extrapolated from a Gaussian smearing of 0.2 eV, and have a dipole correction. The slab's runs have no spin, and each state was tested for a magnet from one start in rev-vdW-DF2. Against rev-vdW-DF2's, lengths are +0.8% in RPBE, +0.4% in BEEF-vdW, -0.2% in r²SCAN+rVV10. A depth is measured from the surface that a ball of radius 4 Å traces as it rolls over the film's nuclei. An atom is on the face where that is negative, shallow down to 2.15 Å, and deep from there to 4.3 Å.", "search": "PET-MAD relaxed 224 starts of the atom, on the face and under it, and found 22 minima that leave the other atoms on their sites. DFT relaxed the lowest few of each zone. A zone's state is the lowest that ended there. Any structure in which whole planes of the film had slid was set aside, even if lower, since these values are for the unfaulted film. PET-MAD then tried 40 bands between near minima, and 48 pushes of the atom. A top is the highest saddle that DFT converged on the lowest route that was found between two states, and was followed down on both sides. A route may begin at any site on the face whose depth is less than −0.8 Å, since moves along the face are taken to be easier. A lower state or route may exist, and a hop this near the face needn't have the bulk's barrier.", "known_errors": ["Our check against measurements, mostly quoted ones, had only lone atoms in pure metals, with no halogen and only two on a lattice site. It added the interstitials' zero-point energies. For the deepest H's energy against the enthalpy of solution in the bulk, in 14 cases (H), rev-vdW-DF2 was off by a mean 0.11 eV (24% of their mean size), and by 21% in the changes between them, which met our mark. The first figure is 42% in RPBE, 52% in BEEF-vdW and 23% in r²SCAN+rVV10. For the face's state against the deepest, beside the enthalpy of segregation, in 15 cases (C, S, Si and H), rev-vdW-DF2 was off by a mean 0.29 eV (23% of their mean size), and by 56% in the changes between them, which missed our mark. The first figure is 25% in RPBE, 25% in BEEF-vdW and 30% in r²SCAN+rVV10. Those on a lattice site were off by 0.70 eV (50%) and 0.75 eV (79%), against measurements that we had marked beforehand as weak.", "For the barriers against measured ones, most of which are of diffusion in the bulk and were set beside the inner hop's, in 15 cases (C, H, N and O), rev-vdW-DF2 was off by a mean 0.24 eV (18% of their mean size), and by 34% in the changes between them, which missed our mark. The first figure is 17% in RPBE, 19% in BEEF-vdW and 19% in r²SCAN+rVV10.", "In random samples, the differences between a case's states and tops moved by a mean 0.01 eV (1% of their mean size) and at most 0.10 eV, in 174 cases, with two more k-points each way in rev-vdW-DF2. Lone atoms' formation energies then moved by a mean 0.01 eV (1% of their mean size) and at most 0.14 eV, in 171 cases. The Bader charges' grid wasn't tested.", "Our DFT code, a second code with its own datasets, differed on the energies between states and tops by a mean 0.02 eV (1% of their mean size) and at most 0.14 eV, in 122 cases, and in r²SCAN+rVV10 by a mean 0.02 eV (1% of their mean size) and at most 0.15 eV, in 122 cases. It didn't repeat the formation energies.", "On lattice sites, a larger slab moved those differences in rev-vdW-DF2 by a mean 0.11 eV (13% of their mean size) and at most 0.53 eV, in 18 cases, and the formation energies by a mean 0.09 eV (5% of their mean size) and at most 0.59 eV, in 20 cases.", "Between the atoms, a larger slab moved those differences in rev-vdW-DF2 by a mean 0.08 eV (4% of their mean size) and at most 0.37 eV, in 9 cases, and the formation energies by a mean 0.05 eV (4% of their mean size) and at most 0.20 eV, in 9 cases.", "With three times the starts, on the same potential, 1 of 119 states and 1 of 15 tops were new or over 0.05 eV lower."], "states": {"on the face": {"formation_energy_eV": {"from": "½ H2, in the gas", "rev-vdW-DF2": -0.96, "RPBE": -0.8, "BEEF-vdW": -0.83, "r²SCAN+rVV10": -1.02, "range": "0.22 eV, 24% of their mean size", "signs": "agree"}, "in_rev-vdW-DF2": {"depth_Å": -1.34, "height_over_the_clean_face's_outermost_atoms_Å": 0.3, "nearest_neighbours_Å": {"Ta": [1.94, 1.95]}, "bader_charge_e": -0.5, "largest_move_of_a_film_atom_Å": 0.04, "strain_energy_of_the_film_without_its_guests_on_the_structures_mesh_eV": 0.05, "wavenumbers_cm-1": "618 1224 1355", "it_and_its_neighbours_Å": "H 0.00 0.00 0.30; Ta -1.73 0.20 -0.55; Ta 1.17 -0.25 -1.23"}}, "shallow": {"formation_energy_eV": {"from": "½ H2, in the gas", "rev-vdW-DF2": 0.36, "RPBE": 0.56, "BEEF-vdW": 0.56, "r²SCAN+rVV10": 0.34, "range": "0.22 eV, 48% of their mean size", "signs": "agree"}, "energy_over_that_on_the_face_eV": {"rev-vdW-DF2": 1.32, "RPBE": 1.36, "BEEF-vdW": 1.39, "r²SCAN+rVV10": 1.36, "range": "0.07 eV, 5% of their mean size", "signs": "agree"}, "in_rev-vdW-DF2": {"depth_Å": 0.47, "height_over_the_clean_face's_outermost_atoms_Å": -1.4, "nearest_neighbours_Å": {"Ta": [1.91, 1.94, 1.95, 2.07], "N": [2.24, 2.31, 2.34]}, "bader_charge_e": -0.51, "largest_move_of_a_film_atom_Å": 0.07, "strain_energy_of_the_film_without_its_guests_on_the_structures_mesh_eV": 0.1, "wavenumbers_cm-1": "833 1429 1622", "it_and_its_neighbours_Å": "H 0.00 0.00 -1.40; Ta -1.51 -0.81 -0.55; Ta 1.45 -1.27 -1.21; Ta 0.36 1.84 -0.84; Ta -0.48 0.55 -3.33; N -1.33 1.12 0.01; N 2.10 0.76 -0.81; N 1.21 -0.62 -3.31"}}, "deep": {"formation_energy_eV": {"from": "½ H2, in the gas", "rev-vdW-DF2": 0.55, "RPBE": 0.75, "BEEF-vdW": 0.72, "r²SCAN+rVV10": 0.52, "range": "0.23 eV, 36% of their mean size", "signs": "agree"}, "energy_over_that_on_the_face_eV": {"rev-vdW-DF2": 1.5, "RPBE": 1.55, "BEEF-vdW": 1.55, "r²SCAN+rVV10": 1.54, "range": "0.05 eV, 3% of their mean size", "signs": "agree"}, "in_rev-vdW-DF2": {"depth_Å": 2.89, "height_over_the_clean_face's_outermost_atoms_Å": -3.94, "nearest_neighbours_Å": {"Ta": [1.96, 1.96, 2.06, 2.06], "N": [2.31, 2.31, 2.32, 2.32]}, "bader_charge_e": -0.47, "largest_move_of_a_film_atom_Å": 0.04, "strain_energy_of_the_film_without_its_guests_on_the_structures_mesh_eV": 0.07, "wavenumbers_cm-1": "1183 1208 1453", "it_and_its_neighbours_Å": "H 0.00 0.00 -3.94; Ta 0.48 1.78 -3.28; Ta -0.45 0.45 -5.79; Ta 1.45 -1.44 -3.68; Ta -1.45 -1.00 -2.87; N -2.13 -0.19 -4.80; N -1.24 1.12 -2.34; N 1.25 -0.71 -5.76; N 2.15 0.59 -3.29"}}}, "barriers": {"rates": "By transition-state theory for one atom, at kT/h over the highest in free energy of the top and the two states, with no tunnelling or count of equivalent paths. Only that atom vibrates, harmonically and as in rev-vdW-DF2, with modes under 50 cm⁻¹ raised to that. At a top it has the two modes across its own motion.", "°C": [200, 300, 400], "from the face to the shallow state": {"route": "PET-MAD's route has 1 saddle. DFT tried the tops of 2 routes.", "inward": {"barrier_eV": {"rev-vdW-DF2": 1.35, "RPBE": 1.37, "BEEF-vdW": 1.41, "r²SCAN+rVV10": 1.4, "range": "0.06 eV, 4% of their mean size"}, "rev-vdW-DF2_zero_point_change_to_the_top_eV": 0.02, "rev-vdW-DF2_prefactor_at_300_°C_per_s": "8.9e+12", "log10_rate_constant_per_s": {"rev-vdW-DF2": [-1.6, 0.9, 2.8], "RPBE": [-2.0, 0.7, 2.5], "BEEF-vdW": [-2.4, 0.3, 2.2], "r²SCAN+rVV10": [-2.2, 0.5, 2.3], "range": [0.8, 0.6, 0.6]}}, "outward": {"barrier_eV": {"rev-vdW-DF2": 0.03, "RPBE": 0.02, "BEEF-vdW": 0.02, "r²SCAN+rVV10": 0.04, "range": "0.02 eV, of values near zero"}, "rev-vdW-DF2_zero_point_change_to_the_top_eV": -0.02, "rev-vdW-DF2_prefactor_at_300_°C_per_s": "1.0e+13", "log10_rate_constant_per_s": {"rev-vdW-DF2": [12.9, 12.9, 13.0], "RPBE": [13.0, 13.1, 13.1], "BEEF-vdW": [12.9, 13.0, 13.0], "r²SCAN+rVV10": [12.8, 12.9, 13.0], "range": [0.2, 0.2, 0.1]}}, "top_in_rev-vdW-DF2": {"depth_Å": 0.14, "height_over_the_clean_face's_outermost_atoms_Å": -1.1, "nearest_neighbours_Å": {"Ta": [1.85, 1.85, 1.94], "N": [2.17, 2.23]}, "bader_charge_e": -0.55, "largest_move_of_a_film_atom_Å": 0.09, "strain_energy_of_the_film_without_its_guests_on_the_structures_mesh_eV": 0.13, "wavenumbers_cm-1": "1581 1941", "it_and_its_neighbours_Å": "H 0.00 0.00 -1.10; Ta -1.60 -0.72 -0.55; Ta 1.40 -1.20 -1.21; Ta 0.28 1.91 -0.85; N -1.41 1.22 0.01; N 2.04 0.85 -0.81"}, "minima_on_its_two_sides_in_rev-vdW-DF2": {"outer": {"is": "on the face", "depth_Å": -1.34, "eV_against_the_top_on_the_structures_mesh": -1.34}, "inner": {"is": "shallow", "depth_Å": 0.48, "eV_against_the_top_on_the_structures_mesh": -0.03}}}, "from the shallow state to the deep state": {"route": "PET-MAD's route has 7 saddles, of which DFT tried the highest 4. DFT tried the tops of 2 routes.", "inward": {"no_single_barrier_or_rate": "In rev-vdW-DF2 on the structures' mesh, the route passes a minimum 1.30 eV under this state, at a depth of -1.3 Å, from which it has to climb 2.65 eV. That minimum would hold the atom, and the top's height wouldn't give the time that this way takes.", "top_over_this_state_eV": {"rev-vdW-DF2": 1.33, "RPBE": 1.1, "BEEF-vdW": 1.14, "r²SCAN+rVV10": 1.41, "range": "0.31 eV, 25% of their mean size"}}, "outward": {"no_single_barrier_or_rate": "In rev-vdW-DF2 on the structures' mesh, the route passes a minimum 1.51 eV under this state, at a depth of -1.3 Å, from which it has to climb 1.34 eV. That minimum would hold the atom, and the top's height wouldn't give the time that this way takes.", "top_over_this_state_eV": {"rev-vdW-DF2": 1.14, "RPBE": 0.91, "BEEF-vdW": 0.98, "r²SCAN+rVV10": 1.24, "range": "0.33 eV, 31% of their mean size"}}, "top_in_rev-vdW-DF2": {"depth_Å": 2.88, "height_over_the_clean_face's_outermost_atoms_Å": -3.76, "nearest_neighbours_Å": {"Ta": [1.96, 1.97, 1.97, 2.15], "N": [2.28, 2.29, 2.35, 2.41]}, "bader_charge_e": -0.51, "largest_move_of_a_film_atom_Å": 1.06, "strain_energy_of_the_film_without_its_guests_on_the_structures_mesh_eV": 1.32, "wavenumbers_cm-1": "751 1495", "it_and_its_neighbours_Å": "H 0.00 0.00 -3.76; Ta -1.52 -0.90 -2.90; Ta 0.44 1.85 -3.26; Ta 1.43 -1.35 -3.67; Ta -0.48 0.54 -5.78; N -1.30 1.21 -2.33; N 2.14 0.66 -3.27; N -0.48 -2.24 -4.29; N 1.22 -0.62 -5.74"}, "minima_on_its_two_sides_in_rev-vdW-DF2": {"outer": {"is": "with one of the film's atoms moved by over 1.5 Å", "depth_Å": 3.15, "eV_against_the_top_on_the_structures_mesh": -0.93}, "inner": {"is": "deep", "depth_Å": 2.9, "eV_against_the_top_on_the_structures_mesh": -1.14}}}}, "doubts": ["Some of these results are doubtful; see the notes after them."], "notes_on_the_results": {"doubts": ["The top before the deep state is mainly a motion of other atoms than the one that goes in, so its prefactors are rough."]}, "run_times": ["rev-vdW-DF2 single points on a crystal at several volumes in VASP (6 atoms): 472 s on 16 vCPUs (AMD EPYC).", "RPBE single points on a crystal at several volumes in VASP (6 atoms): 100 s on 16 vCPUs (AMD EPYC).", "BEEF-vdW single points on a crystal at several volumes in VASP (6 atoms): 478 s on 16 vCPUs (AMD EPYC).", "r²SCAN+rVV10 single points on a crystal at several volumes in VASP (6 atoms): 345 s on 16 vCPUs (Intel Xeon).", "a search with the learned potential PET-MAD, 6 runs (90 to 91 atoms): 18 to 2,301 s each on 16 vCPUs (AMD EPYC, Intel Xeon).", "rev-vdW-DF2 relaxation of a slab in VASP, with the learned potential PET-MAD choosing the steps, 11 runs (90 to 91 atoms): 606 to 1,029 s each on 16 vCPUs (AMD EPYC, Intel Xeon).", "rev-vdW-DF2 single point on a slab in VASP, with Bader's charges by critic2, 7 runs (90 to 91 atoms): 708 to 1,184 s each on 16 vCPUs (AMD EPYC, Intel Xeon).", "RPBE, BEEF-vdW and r²SCAN+rVV10 single points on a slab in VASP, 6 runs (90 to 91 atoms): 4,082 to 6,208 s each on 16 vCPUs (AMD EPYC, Intel Xeon).", "rev-vdW-DF2 test for spin in VASP (90 atoms): 1,275 s on 16 vCPUs (Intel Xeon).", "rev-vdW-DF2 test for spin, force constants of a guest, and single point without it in VASP, 5 runs (91 atoms): 1,422 to 2,786 s each on 16 vCPUs (AMD EPYC, Intel Xeon).", "rev-vdW-DF2 search for a saddle in VASP, with the learned potential PET-MAD choosing the steps, 9 runs (91 atoms): 1,034 to 2,010 s each on 16 vCPUs (AMD EPYC, Intel Xeon).", "rev-vdW-DF2 relaxations from a saddle's two sides in VASP, with the learned potential PET-MAD choosing the steps, 2 runs (91 atoms): 1,765 to 1,789 s each on 16 vCPUs (Intel Xeon).", "rev-vdW-DF2 relaxation of a molecule, and its single points in four functionals, in VASP (2 atoms): 132 s on 16 vCPUs (AMD EPYC)."]}